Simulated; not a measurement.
{"formula": "K7CaGd2B15O30", "space_group": "R32", "property": "refractive index and optical absorption", "method": {"name": "r²SCAN by independent particles, moved to HSE06's gap, without excitons, local fields, phonons or spin–orbit coupling", "program": "dft", "known_error": "We have no test on magnets, and in our tests on 54 other crystals with direct gaps over 1.2 eV, it missed the refractive index measured below the gap by 3% on average."}, "notes": ["In a magnet one shift for all transitions is crude, and those within an ion's own shell, which colour many such crystals, are missing. r²SCAN misplaces the f levels of Gd, so the transitions from or to them are unreliable.", "The onsets share the error of HSE06's gap. In our tests on 19 crystals other than halides to which it gave over 6 eV, HSE06 missed the measured gap, mostly an edge of absorption, by 0.65 eV on average, and was usually too narrow.", "The remaining notes are on the crystal's structure and ground state.", "The gap in r²SCAN is typically 20 to 30% too narrow, by our tests.", "r²SCAN can choose the wrong magnetic order, or give one to a crystal that really has none."], "caution": "The crystal's structure or ground state is in some doubt; see the notes after the results.", "values": {"refractive_index_at_long_wavelengths": 1.54, "electronic_permittivity": 2.36, "refractive_index_at_589_nm": 1.55, "birefringence_at_long_wavelengths": 0.004, "birefringence_at_589_nm": 0.004, "abbe_number": 68, "onset_of_direct_absorption_at_1_per_μm_eV": 6.75, "onset_above_band_gap_eV": 0.73, "onset_of_direct_absorption_at_10_per_μm_eV": 7.86, "direct_absorption_at_589_nm_per_μm": 0, "efficiency_of_an_ideal_solar_cell_0.5_μm_thick_by_direct_absorption_percent": 0.0}, "structure": {"cell": {"a": 13.43, "c": 14.934}, "sites": [["K", "3a", 0, 0, 0], ["K", "9d", 0.4967, 0, 0], ["K", "9e", 0.4687, 0, 0.5], ["Ca", "3b", 0, 0, 0.5], ["Gd", "6c", 0, 0, 0.2768], ["B", "9d", 0.7529, 0, 0], ["B", "18f", 0.0801, 0.5626, 0.2741], ["B", "18f", 0.0972, 0.8679, 0.1385], ["O", "18f", 0.0061, 0.8206, 0.0796], ["O", "18f", 0.0122, 0.4971, 0.2018], ["O", "18f", 0.0286, 0.5928, 0.3407], ["O", "18f", 0.0569, 0.1659, 0.2022], ["O", "18f", 0.0685, 0.1426, 0.6119]], "relaxed_in": "r²SCAN", "starting_structure": "a measured one from the Crystallography Open Database"}, "ground_state": {"method": "r²SCAN", "program": "dft", "energy_above_hull_meV_per_atom": 6, "magnetic_order": "ferromagnetic", "kind_of_order_is_decided_in_this_method": false}, "notes_on_the_results": {"notes": ["Every transition is moved up by 1.15 eV, which makes the least direct gap 6.03 eV, as in HSE06. That is also its band gap, to within 0.02 eV.", "The transition across r²SCAN's least direct gap, at Γ, is weak: its Kane energy 2|p|²/m is 0.16 eV, as a mean over polarisations (0.11 across c and 0.25 along c). That is summed over the 3 transitions within about 0.03 eV of the lowest. The first transition at that point whose mean Kane energy is 1 eV or more lies 1.21 eV higher.", "Direct absorption that is under 1 per μm, but can still matter in a thick piece, begins at the least direct gap of 6.03 eV.", "The polarisations' onsets lie close together: their spread, from where one reaches 1 per μm to where all do, is 0.04 eV.", "Up to 13 eV, the mean ε₂, smoothed by 0.1 eV, has peaks of 2.0 at 10.8 eV and 2.0 at 12.1 eV.", "The remaining notes are on the crystal's structure and ground state.", "The magnetic order is undecided, since the lowest states are too close to rank with confidence."]}, "run_times": {"this_property": ["HSE06 single point (55 atoms, 2×2×2 k-mesh, spin-polarised): 71 s on 16 vCPUs (AMD EPYC).", "r²SCAN single point with independent-particle optics (55 atoms, 54 k-points, 368 bands, k·p interpolation between the k-points, spin-polarised): 3.3 min on 16 vCPUs (AMD EPYC).", "r²SCAN single point with independent-particle optics (55 atoms, 54 k-points, 1 k-point for the optics, 133 empty bands, spin-polarised): 3.0 min on 16 vCPUs (AMD EPYC).", "Together these used 2.0 vCPU-hours."]}}